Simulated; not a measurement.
{"formula": "Ca3B2N4", "space_group": "Pnnm", "property": "point defect", "of": {"defect": "B vacancy", "site": ["B", "8h", 0.238, 0.0043, 0.2553]}, "method": {"name": "r²SCAN supercell at one k-point, searched from several starting structures in PBEsol, corrected for its size, and set against HSE06's band edges", "program": "VASP 6.6.1, with our DFT code for the band edges and the permittivity, and pydefect 0.10.1 for the correction"}, "notes": ["Each charge's spin was chosen at a k-point that splits degenerate levels, and in PBEsol unless another came close there, so a higher one may be the true one. Only the nearest neighbours are listed, so longer bonds may be left out.", "The remaining notes are on the crystal's structure and ground state.", "The gap in r²SCAN is typically 20 to 30% too narrow, by our tests."], "caution": "Some of these results are doubtful; see the notes after them.", "values": {"stable_charges": null, "transition_levels": null, "formation_energy_with_fermi_level_at_valence_band_top_eV": null, "formation_energy_with_fermi_level_in_mid_gap_eV": null}, "structure": {"cell": {"a": 7.354, "b": 10.429, "c": 10.191}, "sites": [["Ca", "2a", 0, 0, 0], ["Ca", "2b", 0, 0, 0.5], ["Ca", "2c", 0, 0.5, 0], ["Ca", "4g", 0.2471, 0.2416, 0], ["Ca", "8h", 0.0096, 0.7394, 0.2536], ["B", "4g", 0.259, 0.7399, 0], ["B", "8h", 0.238, 0.0043, 0.2553], ["N", "4g", 0.0773, 0.7457, 0], ["N", "4g", 0.4392, 0.728, 0], ["N", "8h", 0.2067, 0.1031, 0.1762], ["N", "8h", 0.2337, 0.4082, 0.1602]], "relaxed_in": "r²SCAN", "starting_structure": "a calculated one from the Alexandria database"}, "ground_state": {"method": "r²SCAN", "program": "our DFT code", "energy_above_hull_meV_per_atom": 0, "magnetic_order": "none"}, "notes_on_the_results": {"notes": ["Charges from +3 to −3 were calculated, in a supercell of 108 atoms whose images lie 12.6 Å apart. There, at one mean-value k-point, away from Γ, VASP relaxed 32 defect structures with PBEsol, and then, with r²SCAN, the best at each charge that the defect held. A relaxation stops, often at its first step in the second functional, once it is predicted to gain under 4 meV more in the first or 8 meV in the second, and that gain is counted. One that runs out of steps may have up to 50 meV left. The size correction (after Kumagai and Oba) uses a static permittivity of 13.5 to 14.4 by axis. Of two sites it is on the one that is lowest at a charge of −3, by 0.31 eV in PBEsol. Its other charges were started only there, and on another site its levels may differ.", "The band edges are HSE06's, by our DFT code, 3.6 eV apart. Aligned by the mean electrostatic potential, HSE06's valence-band top lies 0.49 eV below r²SCAN's, and its conduction-band bottom 0.17 eV above r²SCAN's, whose gap is 2.90 eV with the supercell's settings. Unless it is said below, a deep level stays put while those edges move, so its depth changes by that edge's shift.", "The defect's levels aren't settled, since at a charge of +3 and +2 a run didn't finish or didn't settle.", "The study goes on without counting those runs of the defect, so none of the numbers below is settled. As the Fermi level rises through the gap, the defect's charge goes from +3 to +2, then +1, then 0, then −1, then −3. (+3/+2) lies 0.41 eV above the valence-band top and 3.16 eV below the conduction-band bottom. (+2/+1) lies 1.48 eV above the valence-band top and 2.09 eV below the conduction-band bottom. (+1/0) lies 2.66 eV above the valence-band top and 0.91 eV below the conduction-band bottom. (0/−1) lies 2.72 eV above the valence-band top and 0.84 eV below the conduction-band bottom. (−1/−3) lies 2.88 eV above the valence-band top and 0.69 eV below the conduction-band bottom. It takes more than one electron at once (negative U), and there the charge −2 lies 0.19 eV higher.", "At a charge of −3, one Ca atom nearby moves 1.4 Å towards the site, and then has 3 N at 2.26 to 2.68 Å, while one other Ca atom moves 1.3 Å towards the site. At a charge of −1, one N atom nearby moves 1.1 Å, into the empty site, and then has 1 N at 1.50 Å. At a charge of 0, with one unpaired electron and 89% of the atoms' spin on two N, one N atom nearby moves 1.0 Å towards the site, and then has 1 N at 1.37 Å, while one other N atom moves 0.7 Å towards the site. At a charge of +1, with two unpaired electrons and 88% of the atoms' spin on two N, one N atom nearby moves 1.0 Å towards the site, and then has 1 N at 1.28 Å. At a charge of +2, with one unpaired electron and 91% of the atoms' spin on two N, one N atom nearby moves 1.1 Å, into the empty site, and then has 1 N at 1.19 Å, while one other N atom moves 0.6 Å towards the site.", "Formation energy, not settled: 2.09 eV with the Fermi level in mid-gap (−1.58 eV at the valence-band top and 0.74 eV at the conduction-band bottom), under the conditions of growth that favour the defect most, with a chemical potential, counted from the element at 0 K, of −2.31 eV for B, in equilibrium with N₂ gas at 1000 K and 1 bar and solid Ca₃BN₃ from the Materials Project. Under the conditions that favour it least, it costs 1.87 eV more. Where the energy is below zero, the defect would form until it had moved the Fermi level.", "At a charge of +2 the defect can capture an electron from the conduction-band bottom, which frees 2.09 eV. Its luminescence isn't settled, since its levels aren't, so these numbers are only for information. The atoms then move, by 3.0 amu^½ Å in mass-weighted distance, and give 1.11 eV to phonons, so the emission peaks at 0.98 eV. Of that relaxation, 0.31 eV is the correction for the cell's size, mostly for the ions' polarisation beyond it. The motion and its forces are only those within the cell. By the forces that set off that motion, the phonons' mean energy is 117 meV, and so the Huang–Rhys factor is 9.5. That makes the band 0.85 eV wide at half its height in the cold, and 0.86 eV at 300 K. The two states' parabolas cross 0.22 eV up, which is the classical barrier to capture without light. Any error in HSE06's gap passes into these energies.", "At a charge of +3, +2, +1 and 0 at least one starting structure didn't settle, or rearranged the whole cell, and is left out. At a charge of −1 or above, the vacancy's holes can bond the anions around it in many ways. So further starting structures brought those anions together, or moved one towards the empty site. The most promising new structures, if any, were also relaxed in r²SCAN, and count where it finds them clearly lower. A still lower one isn't ruled out.", "Another form of this crystal is 3 meV per atom lower, so this one may be unstable to a distortion that this supercell can't hold."], "on_the_method": {"known_error": "This sort of defect wasn't checked systematically, but donors' levels deeper than 0.1 eV were 0.4 eV from measured ones on average, and anion vacancies' 0.6 eV; formation energies were 0.5 eV off for Schottky and Frenkel pairs, nearly all in halides, and a like calculation of neutral oxygen vacancies was 0.8 eV off."}}, "run_times": {"this_property": ["Our DFT code, r²SCAN single point (54 atoms, 3×3×3 k-mesh): 15 s on 16 vCPUs (AMD EPYC).", "Our DFT code, HSE06 single point (54 atoms, 3×3×3 k-mesh): 4.8 min on 32 vCPUs (AMD EPYC).", "Our DFT code, r²SCAN single point with band energies (54 atoms, 36 k-points, bands at 4 k-points): 28 s on 16 vCPUs (AMD EPYC).", "Our DFT code, r²SCAN DFPT Γ-point phonons, permittivity and Born charges with their ground state (54 atoms, 24 k-points, further k-points of its own for the field's response): 4.8 min on 16 vCPUs (AMD EPYC).", "pydefect, finite-size charge corrections, 31 runs: 2 to 3 s each on 4 vCPUs, summing to 69 s.", "Its runs, timed or not, include those on the perfect crystal, and any on an element, but not those behind its hull of competing phases."]}}